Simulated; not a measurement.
{"formula": "Fe(SO4)2", "space_group": "C2/m", "property": "band gap", "method": {"name": "HSE06, without phonons or spin–orbit coupling", "program": "dft", "known_error": "In our tests HSE06 and r²SCAN disagreed on which magnets are half-metals, as on Co₂MnSi and Co₂FeSi, and we have no test of one spin's gap against measurement."}, "notes": ["Those differ slightly, which adds to the error of any difference between the runs, and can by itself fail a check.", "HSE06 exaggerates a metal's splitting of the spins, and can make a half-metal of one that really has no such gap, or no moments.", "The calculation keeps the crystal's symmetry, so it could miss a gap that needs orbitals or charges to order, or atoms to pair.", "The remaining notes are on the crystal's structure and ground state.", "r²SCAN+U+rVV10 can choose the wrong magnetic order, or give one to a crystal that really has none."], "caution": "Some of these results are doubtful; see the notes after them.", "values": {"band_gap_eV": 0.0, "gap_of_one_spin_eV": 8.45, "sizes_of_the_largest_moments_within_atomic_spheres_μB": {"Fe": 4.09, "O": 0.27}}, "structure": {"cell": {"a": 8.175, "b": 5.27, "c": 6.115, "beta": 90.75}, "sites": [["Fe", "2a", 0, 0, 0], ["S", "4i", 0.3556, 0, 0.7508], ["O", "4i", 0.2343, 0, 0.9279], ["O", "4i", 0.2826, 0, 0.532], ["O", "8j", 0.0391, 0.2724, 0.2248]], "relaxed_in": "r²SCAN+U+rVV10 (U = 2.5 eV on Fe)", "starting_structure": "a calculated one from the Alexandria database"}, "ground_state": {"method": "r²SCAN+U+rVV10", "program": "dft", "energy_above_hull_meV_per_atom": 86, "band_gap_eV": 0.0, "magnetic_order": "ferromagnetic", "kind_of_order_is_decided_in_this_method": false}, "notes_on_the_results": {"notes": ["The bands touch, cross or nearly do, so any gap is under 0.05 eV.", "The band edges aren't followed once the gap has closed, so how far the bands overlap or have crossed is unknown.", "It is a half-metal in HSE06: the majority spin has a gap of 8.45 eV, with the Fermi level about 0.9 eV above the gap's lower edge.", "HSE06's state is the lower of two that were found with the d or f orbitals filled differently, by 2 meV per atom.", "In r²SCAN+U+rVV10 it is a half-metal too.", "The remaining notes are on the crystal's structure and ground state.", "The crystal's relaxation moved far from the starting structure.", "The crystal's relaxation began in space group P-3m1 with 11 atoms in the primitive cell, and didn't keep that symmetry.", "The magnetic order is undecided, since the lowest states are too close to rank with confidence.", "The crystal comes out as a metal with its U, which suits insulators: a U favours moments, and an order of charges or orbitals that would open a gap can be missed."]}, "run_times": {"this_property": ["HSE06 single point with band energies (11 atoms, 147 k-points, bands at 10 k-points, spin-polarised): 60 s on 16 vCPUs (AMD EPYC).", "PBEsol+U single point, 2 runs (11 atoms, 18 k-points, spin-polarised): 6 s each on 4 vCPUs (AMD EPYC).", "PBEsol+U search for the lowest filling of the orbitals (11 atoms, 18 k-points, spin-polarised, light settings): 3 s on 4 vCPUs (AMD EPYC).", "HSE06 single point with band energies, 3 runs (11 atoms, 147 k-points, spin-polarised): from 7.8 min (bands at 10 k-points) to 9.7 min (bands at 14 k-points) on 16 vCPUs (AMD EPYC), summing to 26 min.", "Together these used 7.2 vCPU-hours."]}}